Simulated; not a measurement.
{"formula": "Ba2Sn2Bi", "space_group": "Cmmm", "property": "electric field gradients and quadrupole couplings", "method": {"name": "r²SCAN+rVV10", "program": "dft", "known_error": "In our tests on 74 crystals, 83 quadrupole couplings of various elements lay typically 10% from the measured ones, and within 25% four times in five, though small ones can be far off."}, "notes": ["The gradients are for atoms at rest. Vzz is the tensor's principal value of largest size. A coupling is the size of eQVzz/h, for the isotope's tabulated quadrupole moment Q (Stone, IAEA, INDC(NDS)-0833, 2021, and for Bi arXiv:2503.19488). The gradients are calculated with harder PAW data than usual, which can change the gradients at elements other than Bi by about a tenth.", "Spin–orbit coupling is left out, which can move the gradients at and beside Sn and Bi. In our tests it moved some heavy elements' by next to nothing, and Bi's in Bi₂Se₃ by over half."], "caution": "Some of these results are doubtful; see the notes after them.", "values": {"sites": {"Ba": {"Vzz_1e21_V_per_m2": 7.08, "asymmetry": 0.61, "isotope": "137Ba", "quadrupole_coupling_size_MHz": 40.4, "highest_NQR_line_MHz": 21.4}, "Sn": {"Vzz_1e21_V_per_m2": -15.1, "asymmetry": 0.04}, "Bi": {"Vzz_1e21_V_per_m2": 110, "asymmetry": 0.16, "Vzz_axis": "along b (towards a neighbouring Sn)", "isotope": "209Bi", "quadrupole_coupling_size_MHz": 1127, "highest_NQR_line_MHz": 187}}}, "structure": {"cell": {"a": 4.706, "b": 15.969, "c": 4.815}, "sites": [["Ba", "4i", 0, 0.1181, 0], ["Sn", "4j", 0, 0.3017, 0.5], ["Bi", "2c", 0.5, 0, 0.5]], "relaxed_in": "r²SCAN+rVV10", "starting_structure": "a calculated one from the Alexandria database"}, "ground_state": {"method": "r²SCAN+rVV10", "program": "dft", "energy_above_hull_meV_per_atom": 36, "magnetic_order": "none"}, "notes_on_the_results": {"notes": ["By Löwdin's projections, Bi's p orbital along the axis of Vzz holds 0.83 electrons, and the two across it 1.35 each on average. These counts move charge from anions to cations, so they compare only between sites with like neighbours, and to about 0.03 electron. In our tests such counts followed large changes of a gradient, but not always those of about 10%.", "At Ba and Sn, a coarser mesh of k-points may change the gradient by up to a quarter, or by 0.04 × 10²¹ V/m² where it is small."]}, "run_times": {"this_property": ["r²SCAN+rVV10 single point with electric field gradients, 2 runs (5 atoms, 800 eV cutoff): 24 s (1,080 k-points) and 46 s (2,160 k-points) on 16 vCPUs (AMD EPYC).", "r²SCAN+rVV10 single point (5 atoms, 480 k-points): 28 s on 4 vCPUs (AMD EPYC).", "Together these used 21 vCPU-minutes."]}}